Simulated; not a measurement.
{"step": "Al(C2H5)Cl2* → AlCl2* + C2H5*", "face": "IrAl(110)", "about": "Part of a network of reactions for the thermal atomic layer deposition of IrAl on itself. The slab was cut from the crystal at rev-vdW-DF2's lattice (a = 3.006 Å), and is 6.5 Å thick, with its lowest 50% of atoms held and Al and Ir outermost. In rev-vdW-DF2 it had the lowest surface energy, by only 1 to 3%, of 8 endings of 5 low-index faces that aren't polar, each in its smallest cell, at chemical potentials midway between those of the film's equilibria with its two neighbouring solids. In rev-vdW-DF2's tests of this slab with Cl, CO and an adatom, a finer k-mesh than the energies' moved an energy of adsorption by up to 0.04 eV (2.2%), a wider cell (where the site was the same) by 0.02 eV (1.0%), and more held layers by 0.08 eV (4.1%), where the percentages are of those energies' mean size.", "method": "Plane-wave PAW DFT in our DFT code. rev-vdW-DF2 made the structures and vibrations, from starts that learned potentials proposed, and r²SCAN+rVV10, optB88-vdW and RPBE are single points on those structures. optB88-vdW is close kin to rev-vdW-DF2, so their agreement shows little, and RPBE has no dispersion, so it binds large fragments too weakly. A star marks what is adsorbed. Each fragment is alone in its cell on a clean face, where a film that grows is crowded and rough. Energies are electronic, with no zero-point energy unless they say so. The slab is Al32Ir32, with its lowest 32 atoms held, in a cell of 1.02 nm² by 25 Å, with a dipole correction. Its k-mesh is 2×2 shifted for structures and 3×3 for energies, which are extrapolated from a Gaussian smearing of 0.2 eV. Each energy had a search for lower electronic states. rev-vdW-DF2's also tested for a magnet, and the other methods have spin only where it found one. Wavenumbers are with the slab held still, so by the reduced mass the stretch of a bond to one of its atoms is too low, by up to about half where that atom is much the lighter. Reactants and products are each at their lowest found, and apart, from runs that aren't among those timed here. Free molecules and solids were relaxed in rev-vdW-DF2 too, in cells and meshes of their own, and each method has one cutoff for them and the slab. Atoms count as bonded within 1.22 times the sum of their covalent radii plus 0.1 Å, and hollows of different stacking aren't told apart.", "search": "The learned potential PET-MAD began 18 scans and 40 guesses with the bonds half made, and refined the lowest, which it also tried at 24 other places. Another learned potential climbed from 32 copies of the lowest tops. DFT tried 3 of the lowest paths, and a lower one may exist. Moves between sites and conformers are taken to be faster than the step. One calculator jumped between all these structures, which is the likely cause of any warning on its trajectory's energy.", "known_errors": ["Against 15 barriers of small molecules on Ru, Rh, Ir and NiAl, derived from measurements (three are those of functionals that match molecular beams, one of them RPBE), the mean absolute error was 0.41 eV (46% of the mean size) in rev-vdW-DF2, 0.50 (55%) in r²SCAN+rVV10, 0.35 (39%) in optB88-vdW and 0.16 (18%) in RPBE. On average rev-vdW-DF2 put the 7 from the gas 0.56 eV (77%) too low, the 5 splittings on the surface 0.29 eV (31%) too low and the 3 recombinations 0.28 eV (22%) too high. In rev-vdW-DF2, 29 differences between them of over 0.2 eV (0.87 on average) were 58% off, and 86% had the right sign. So rev-vdW-DF2 missed our pass mark (0.2 eV and 25%, with differences under 50% off and 85% right in sign). RPBE met it. Trends between faces are barely tested. No measured case had a halogen, a precursor or a large ligand, or was on Mo or a silicide.", "In all 26 whole reactions that were checked against tabulated enthalpies (of metal halides, carbonyls and RuO₄), all four methods put the way from the gaseous precursor to the film too far uphill, by a mean 1.6 to 1.9 eV a molecule (47% to 57% of the mean size). Their spread doesn't show this error, and how it's shared among the steps is unknown.", "A random 162 steps were searched again on PET-MAD alone, about three times as hard and from another seed. In rev-vdW-DF2 its top was over 0.1 eV lower (about 14% of a typical barrier) in 24, and that much higher in 11. Only 10 of the lower ones were converged saddles that lead to the products, and those were at most 0.5 eV lower.", "As a test of the program alone, VASP made r²SCAN+rVV10 single points on the same structures for 1099 steps of smaller fragments without spin. Its barriers differed from our DFT code's by a mean 0.004 eV (0.6% of their mean size), and by at most 0.03."], "outcome": "The top is a saddle that was converged on DFT's forces, with a negative curvature along its mode. DFT relaxations from its two sides gave the structures before and after it. Those could stop at 0.05 eV/Å, so either may be a shelf and no true minimum.", "top_above_the_reactants_eV": {"rev-vdW-DF2": 0.17, "r²SCAN+rVV10": 0.13, "optB88-vdW": 0.22, "RPBE": 0.23, "range": "0.10 eV, 53% of their mean size (0.09 eV without RPBE)"}, "top_above_the_free_molecule_eV": {"rev-vdW-DF2": -1.87, "r²SCAN+rVV10": -2.14, "optB88-vdW": -1.84, "RPBE": -0.68, "range": "1.46 eV, 89% of their mean size (0.30 eV without RPBE)", "signs": "agree"}, "reaction_energy_eV": {"rev-vdW-DF2": -0.25, "r²SCAN+rVV10": -0.27, "optB88-vdW": -0.2, "RPBE": -0.29, "range": "0.09 eV, 36% of their mean size (0.07 eV without RPBE)", "signs": "agree"}, "rates": {"about": "By transition-state theory, at kT/h over the highest in free energy of the top and the two sides, with no tunnelling, diffusion or count of equivalent paths. Where two fragments meet, a constant is per site, and is to be multiplied by both coverages. The adsorbate's atoms vibrate harmonically on a rigid slab, with imaginary modes and those under 50 cm⁻¹ raised to that, which understates the entropy of what is loosely bound.", "°C": [200, 300, 400], "forward": {"rev-vdW-DF2_zero_point_change_to_the_top_eV": 0.0, "rev-vdW-DF2_prefactor_over_the_top_at_300_°C_per_s": "1.3e+12", "log10_rate_constant_per_s": {"rev-vdW-DF2": [10.3, 10.6, 10.8], "r²SCAN+rVV10": [10.8, 11.0, 11.2], "optB88-vdW": [9.8, 10.2, 10.5], "RPBE": [9.6, 10.1, 10.4], "range": [1.2, 0.9, 0.8], "range_without_RPBE": [1.0, 0.8, 0.7]}}, "backward": {"rev-vdW-DF2_zero_point_change_to_the_top_eV": -0.01, "rev-vdW-DF2_prefactor_over_the_top_at_300_°C_per_s": "4.7e+11", "log10_rate_constant_per_s": {"rev-vdW-DF2": [7.3, 8.0, 8.6], "r²SCAN+rVV10": [7.5, 8.2, 8.7], "optB88-vdW": [7.3, 8.1, 8.6], "RPBE": [6.2, 7.1, 7.8], "range": [1.3, 1.1, 0.9], "range_without_RPBE": [0.2, 0.2, 0.1]}}, "from_the_gas": {"about": "Of an ideal gas that is trapped at every collision, and then either leaves or takes this step, on 15 sites a nm².", "collisions_per_site_and_s_at_10_Pa": [7200.0, 6500.0, 6000.0], "log10_chance_per_collision": {"rev-vdW-DF2": [0.0, 0.0, 0.0], "r²SCAN+rVV10": [0.0, 0.0, 0.0], "optB88-vdW": [0.0, 0.0, 0.0], "RPBE": [-0.1, -0.5, -1.1], "range": [0.1, 0.5, 1.1], "range_without_RPBE": [0.0, 0.0, 0.0]}}}, "in_rev-vdW-DF2": {"apart": {"Al(C2H5)Cl2*": "Al to 1 Al and 1 Ir; Cl to 1 Ir; Cl to 1 Al", "AlCl2*": "Al to 2 Al and 2 Ir; Cl to 1 Al", "C2H5*": "C to 1 Ir"}, "along_the_path": {"before": {"eV_against_the_top_on_the_structures_mesh": -0.06, "parting_Al1–C2_Å": 2.43, "bonded": "Al to 2 Al and 2 Ir; C to 1 Ir; Cl to 1 Al"}, "top": {"eV_against_the_top_on_the_structures_mesh": 0.0, "parting_Al1–C2_Å": 2.85, "bonded": "Al to 1 Al and 1 Ir; C to 1 Ir; Cl to 1 Al"}, "after": {"eV_against_the_top_on_the_structures_mesh": -0.51, "parting_Al1–C2_Å": 4.64, "bonded": "Al to 2 Al and 2 Ir; C to 1 Ir; Cl to 1 Al"}}, "at_the_top": {"bonds_to_the_slab_Å": {"Al1–Ir(s)": [2.38], "Al1–Al(s)": [2.96], "C2–Ir(s)": [2.21], "Cl10–Al(s)": [2.8]}, "own_bonds_Å": {"C2–C5": 1.53, "Al1–Cl9": 2.12, "Al1–Cl10": 2.2}, "bader_charge_e": 0.31, "bader_charges_e": {"Al1": 2.17, "C2": -0.17, "C5": 0.01, "Cl9": -0.8, "Cl10": -0.82}, "work_function_eV": {"clean": 5.22, "with_it": 5.41}, "d_band_centre_of_the_bonded_atoms_when_clean_eV": -1.69, "largest_move_of_a_slab_atom_Å": 0.25, "wavenumbers_cm-1": "41i 31 64 76 101 114 125 152 163 234 240 286 411 422 525 624 906 950 988 1162 1189 1359 1401 1424 1435 2868 2877 2940 2944 2985", "structure_Å": "Al1 0.00 0.00 2.08; C2 -1.28 -2.55 2.15; H3 -1.31 -1.63 2.77; H4 -2.30 -2.95 2.30; C5 -0.28 -3.52 2.77; H6 -0.44 -3.59 3.86; H7 -0.41 -4.55 2.37; H8 0.77 -3.24 2.60; Cl9 1.28 -0.54 3.69; Cl10 -1.88 0.89 2.80; Al(s) -2.09 0.46 0.05; Ir(s) 0.57 0.44 -0.18; Ir(s) -1.20 -2.07 -0.01"}}, "notes": ["No barrier was sought between the gas and its adsorbed state."], "run_times": ["a search for a fragment's poses with the learned potential PET-MAD (74 atoms): 381 s on 16 vCPUs (AMD EPYC).", "a search for a step's saddles with the learned potential PET-MAD (74 atoms): 962 s on 16 vCPUs (AMD EPYC).", "rev-vdW-DF2 search for a saddle and its ends in our DFT code, with the learned potential PET-MAD choosing the steps (74 atoms): 539 s on 16 vCPUs (AMD EPYC).", "rev-vdW-DF2 relaxation of a slab in our DFT code (64 atoms): 18 s on 16 vCPUs (AMD EPYC).", "rev-vdW-DF2 single point on a slab in our DFT code, with a search for lower electronic states, 3 runs (64 to 74 atoms): 13 to 215 s each on 16 vCPUs (AMD EPYC).", "r²SCAN+rVV10 single point on a slab in our DFT code, with a search for lower electronic states, 2 runs (64 to 74 atoms): 79 to 147 s each on 16 vCPUs (AMD EPYC, Intel Xeon).", "optB88-vdW single point on a slab in our DFT code, with a search for lower electronic states, 2 runs (64 to 74 atoms): 30 to 43 s each on 16 vCPUs (AMD EPYC).", "RPBE single point on a slab in our DFT code, with a search for lower electronic states, 2 runs (64 to 74 atoms): 19 to 37 s each on 16 vCPUs (AMD EPYC).", "searches for saddles and their ends with a learned potential, and not DFT (74 atoms): 36 s on one shared H100.", "rev-vdW-DF2 force constants of an adsorbate by finite differences in our DFT code, 2 runs (74 atoms): 331 to 438 s each on 16 vCPUs (AMD EPYC)."]}